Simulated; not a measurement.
{"material": "perovskite SrHfO₃, as a (110) film at +2% biaxial strain", "wanted": "its permittivity, soft modes and gap, as a capacitor's dielectric", "series": ["perovskite SrMO₃, as a (110) film at +2% biaxial strain: M changes", "perovskite SrHfO₃, as a (hkl) film at +2% biaxial strain: the film's plane changes", "perovskite SrHfO₃, as a (110) film under biaxial strain: the strain changes", "perovskite AHfO₃, as a (110) film at +2% biaxial strain: A changes"], "method": "Plane-wave PAW DFT in VASP 6.6.1 (a patched build, r10), at 0 K and without spin, in a neutral periodic cell, Sr₄Hf₄O₁₂. It has a cutoff of 600 eV, mostly the GW potentials, a correction for Pulay stress, and 16 k-points, moved a quarter of a step off Γ. The learned potential PET-MAD searched for distortions from 34 shaken starts, in 2 orientations, and PBEsol relaxed its lowest 2 minima and went on from the lowest. Each functional relaxed the atoms and the lattice itself, and went on downhill wherever a vibration at Γ was unstable, alone or with a strain, whose stiffness was taken from the learned potential. So only distortions with this cell's period were tried. The film is a bulk cell with no surfaces, which can stretch and shear out of its plane. Its strain is counted from the stress-free cell's lattice in the same functional, made cubic at its own volume, and is positive in tension. Force constants are by central differences: along all 57 directions in PBEsol, and along the soft and polar ones (11 in r²SCAN+rVV10 and 11 in the LDA) in the others, with PBEsol's between the rest. Optical permittivities and Born charges are by perturbation theory, which VASP doesn't have for meta-GGAs. So each permittivity that is labelled r²SCAN+rVV10 has that functional's structure and forces, but PBEsol's optical part and Born charges on that structure. For fields of 1 MV/cm, the atoms are relaxed at fixed strain under the field's forces on their zero-field Born charges, with the symmetry that the field leaves. Gaps are on a finer mesh through Γ. A hybrid's is for the r²SCAN+rVV10 structure, as PBEsol's gap there plus the hybrid's change from it on a coarse mesh. The dielectric-dependent hybrid is PBE0 with its share of exact exchange set to 1 over PBEsol's mean optical permittivity there.", "definitions": "Permittivities are relative and at fixed strain, for one domain with classical ions at 0 K, and have no part from moving walls, hopping defects or carriers. a, b and c are the conventional axes of the ideal perovskite structure, as this cell deforms them. Where it shears them, values along a, b and c are along the three perpendicular directions that lie nearest to them. A mean is a third of the trace. A numerical range is for every force constant being 0.1 eV/Å² stiffer or softer, and a permittivity is given as over a value where a direction that carries a dipole is too flat to resolve. The permittivity between two fields is the change in electric displacement over the change in field, each applied to the relaxed cell. An axis's soft mode is the lowest transverse vibration that gives at least a tenth of the ions' permittivity along it, or else the one that gives most. Where several give about a tenth, a slight change in the forces can change which that is. Even with no strain, a film's plane can split equal vibrations, and so their share. A negative frequency is an imaginary one. A polar distortion is one that allows a polarisation which the ions on their ideal sites wouldn't, and may be only a dopant's off-centring. Shifts are from the nearest ideal sites, less the anions' mean shift. Their polarisation has no part from the electrons, and includes that of the atoms that move around a dopant or vacancy, which isn't ferroelectricity. Space groups hold within 0.012 Å, and coordinations are Hoppe's effective ones. A cell's framework is the bonds of the cations on Hf's sites, up to 1.3 times each one's mean length. The cell counts as its phase while it keeps most of the ideal framework's bonds, gains few others, and keeps roughly its shape, so it may be tilted, distorted, or rebuilt around a dopant.", "known_errors": ["Against measurements, where the first method is judged by marks that were set beforehand. In these checks alone, a cell with any polar distortion counts as having a 1/ε of 0, since none of the measured crystals is ferroelectric.", "1/ε of zirconates, hafnates, scandates and like perovskites at room temperature, in r²SCAN+rVV10, PBEsol and the LDA: 22 values are off by a mean 10%, 13% and 11%, or with signs −2.5%, −8% and −2.3% (mark 20%). That passes.", "1/ε between undoped oxides or their axes, in r²SCAN+rVV10, PBEsol and the LDA: 20 changes are off by 23%, 24% and 26% of their mean size (mark 50%); the sign is right in 20, 20 and 20 of 20 (mark 80%). That passes. Scored again afterwards, with each polar cell's own permittivity: 20 changes are off by 24%, 26% and 26% of their mean size; the sign is right in 20, 19 and 20 of 20.", "Anatase's soft mode under strain, with no measurement on strained rutile, in r²SCAN+rVV10, PBEsol and the LDA: 3 changes are off by 113%, 121% and 62% of their mean size (mark 50%); the sign is right in 3, 3 and 3 of 3 (mark 100%). That misses.", "The permittivity in a field has no check against measurements for such oxides.", "Undoped oxides' soft modes at room temperature, in r²SCAN+rVV10, PBEsol and the LDA: 11 values are off by a mean 17%, 27% and 15%, or with signs −14%, −27% and −9% (mark 15%). That misses.", "Lattice constants from rutile to RuO₂, IrO₂ and SnO₂, in r²SCAN+rVV10, PBEsol and the LDA: 6 changes are off by 10%, 17% and 16% of their mean size (mark 20%); the sign is right in 6, 6 and 6 of 6 (mark 100%). That passes.", "Undoped oxides' lattice constants at room temperature, in r²SCAN+rVV10, PBEsol and the LDA: 12 values are off by a mean 0.2%, 0.3% and 1.2%, or with signs −0.2%, −0.3% and −1.2% (mark 0.5%). That passes.", "Undoped oxides' optical permittivity, which for the first method is PBEsol's on its structure, in r²SCAN+rVV10, PBEsol and the LDA: 7 values are off by a mean 15%, 16% and 15%, or with signs 15%, 16% and 15% (mark 10%). That misses.", "Undoped oxides' gaps, mostly optical ones, in HSE06, the dielectric-dependent hybrid, r²SCAN+rVV10, PBEsol and the LDA: 18 values are off by a mean 8%, 6%, 29%, 42% and 40%, or with signs −2.6%, 3.0%, −29%, −42% and −40% (mark 10%); 11 changes are off by 38%, 20%, 38%, 48% and 43% of their mean size (mark 50%); the sign is right in 10, 11, 10, 9 and 10 of 11 (mark 80%). That passes.", "A ferroelectric cell's permittivity is that of one frozen domain. So a dopant or strain that makes it more polar can lower it here, and yet raise it at room temperature, by bringing the Curie point nearer. No such permittivity has a check against measurements.", "A finer k-mesh moved a soft mode's force constant by up to 0.1 eV/Å² in rutile, anatase and SrTiO₃, which is about 3% of a permittivity of 100, and 30% of one of 1,000. Equivalent axes can differ by as much. Four cases were repeated whole on finer meshes, which moved their gaps by under 1%.", "In the first 63 repeats in Quantum ESPRESSO, with other potentials, PBEsol's 1/ε differed by a median 3%. Soft crystals differed more: KTaO₃'s permittivity was about 330 here and 2,500 there, and BaO's 109 and 75.", "The learned potential slightly favours polar forms. Of the first 135 cells that were searched again from another seed, two ended lower, by 1 and 4 meV per formula unit. "], "static_permittivity_normal_to_the_film": {"r²SCAN+rVV10": 26.6, "PBEsol": 29.2, "LDA": 27.4}, "static_permittivity_along_a_b_c": {"r²SCAN+rVV10": [28.9, 28.9, 37.8], "PBEsol": [31.0, 31.0, 44.4], "LDA": [28.4, 28.4, 40.3]}, "mean_static_permittivity": {"r²SCAN+rVV10": 31.8, "PBEsol": 35.5, "LDA": 32.4}, "principal_static_permittivities": {"r²SCAN+rVV10": [26.6, 31.1, 37.8], "PBEsol": [29.2, 32.8, 44.4], "LDA": [27.4, 29.5, 40.3]}, "optical_permittivity_along_a_b_c": {"PBEsol on the r²SCAN+rVV10 structure": [4.44, 4.44, 4.44], "PBEsol": [4.44, 4.44, 4.43], "LDA": [4.47, 4.47, 4.45]}, "normal to the film": {"static_permittivity's_numerical_range": {"r²SCAN+rVV10": [26.1, 27.2], "PBEsol": [28.5, 30.0], "LDA": [26.8, 28.1]}, "permittivity_between_fields_of_±1_MV_per_cm": {"r²SCAN+rVV10": 26.7, "PBEsol": 29.2, "LDA": 27.5}, "polarisation_gained_in_each_field_uC_per_cm2": {"r²SCAN+rVV10": [2.27, 2.27], "PBEsol": [2.5, 2.5], "LDA": [2.35, 2.35]}, "energy_stored_in_each_field_J_per_cm3": {"r²SCAN+rVV10": [1.14, 1.14], "PBEsol": [1.25, 1.25], "LDA": [1.18, 1.18]}}, "soft_mode_along_a_b_c_per_cm": {"r²SCAN+rVV10": [213, 213, 124], "PBEsol": [206, 206, 116], "LDA": [215, 215, 123]}, "its_share_of_the_ions'_permittivity": {"r²SCAN+rVV10": [0.13, 0.13, 0.28], "PBEsol": [0.15, 0.15, 0.3], "LDA": [0.14, 0.14, 0.28]}, "the_cell's_lowest_and_highest_optical_vibration_per_cm": {"PBEsol": [87, 787]}, "gap_eV": {"r²SCAN+rVV10": 4.57, "PBEsol": 4.02, "LDA": 3.99, "HSE06": 5.64, "dielectric-dependent hybrid": 6.17}, "dielectric-dependent_hybrid's_share_of_exact_exchange": 0.225, "space_group": {"r²SCAN+rVV10": "Pnma", "PBEsol": "Pnma", "LDA": "Pnma"}, "a_b_c_A": {"r²SCAN+rVV10": [4.083, 4.083, 4.157], "PBEsol": [4.077, 4.077, 4.153], "LDA": [4.041, 4.041, 4.117]}, "angles_deg": {"r²SCAN+rVV10": [90.0, 90.0, 92.1], "PBEsol": [90.0, 90.0, 92.1], "LDA": [90.0, 90.0, 92.2]}, "volume_per_formula_unit_A3": {"r²SCAN+rVV10": 69.24, "PBEsol": 68.99, "LDA": 67.17}, "mean_polar_shift_of_Hf_along_a_b_c_A": {"r²SCAN+rVV10": [0.0, 0.0, 0.0], "PBEsol": [0.0, 0.0, 0.0], "LDA": [0.0, 0.0, 0.0]}, "mean_angle_at_the_anions_that_join_octahedra_deg": {"r²SCAN+rVV10": 158.1, "PBEsol": 157.0, "LDA": 156.1}, "as_a_film": {"normal_along_a_b_c": [0.71, 0.71, 0.0], "mean_stress_in_the_plane_GPa": {"r²SCAN+rVV10": 5.6, "PBEsol": 5.2, "LDA": 5.4}, "energy_over_the_stress-free_cell_meV_per_formula_unit": {"r²SCAN+rVV10": 47.0, "PBEsol": 42.5, "LDA": 42.8}}, "what_explains_them_in_r²SCAN+rVV10": {"by_element": {"Sr": {"mean_bond_A": 2.715, "shortest_bond_A": 2.545, "coordination": 8.4, "largest_shift_A": 0.19, "mean_PBEsol_born_charge_along_a_b_c_e": [2.51, 2.51, 2.5]}, "Hf": {"mean_bond_A": 2.092, "shortest_bond_A": 2.08, "coordination": 6.0, "largest_shift_A": 0.0, "mean_PBEsol_born_charge_along_a_b_c_e": [5.74, 5.74, 5.67]}, "O": {"largest_shift_A": 0.42, "mean_PBEsol_born_charge_along_a_b_c_e": [-2.75, -2.75, -2.72]}}, "framework's_bonds": {"ideal": 24, "lost": 0, "new": 0}, "valence_edge": {"over_the_mean_potential_at_the_oxygen_cores_eV": 121.52, "elements'_shares": {"O": 0.94}}, "conduction_edge": {"over_the_mean_potential_at_the_oxygen_cores_eV": 126.08, "elements'_shares": {"Hf": 0.82, "Sr": 0.14}}}, "changes": {"from": "perovskite SrHfO₃, as a (110) film at 0% biaxial strain", "1000 over the static permittivity normal to the film": {"r²SCAN+rVV10": 1.5, "PBEsol": 1.6, "LDA": 1.6, "methods_agree_on_the_sign": "yes"}, "1000 over the mean static permittivity": {"r²SCAN+rVV10": -4.9, "PBEsol": -4.9, "LDA": -4.7, "methods_agree_on_the_sign": "yes"}, "the permittivity between fields of ±1 MV/cm normal to the film": {"r²SCAN+rVV10": -1.1, "PBEsol": -1.5, "LDA": -1.1, "methods_agree_on_the_sign": "yes"}, "the gap, in eV": {"r²SCAN+rVV10": -0.2, "PBEsol": -0.15, "LDA": -0.13, "HSE06": -0.21, "dielectric-dependent hybrid": -0.21, "methods_agree_on_the_sign": "yes"}}, "r²SCAN+rVV10_structure": {"cell_A": [[4.007, 4.007, 0.0], [4.157, -4.157, 0.0], [0.0, 0.0, -8.314]], "fractional_positions": {"Sr": "0.9922 0.9682 0.5000; 0.0078 0.0318 0.0000; 0.5078 0.4682 0.5000; 0.4922 0.5318 0.0000", "Hf": "0.0000 0.5000 0.7500; 0.0000 0.5000 0.2500; 0.5000 0.0000 0.7500; 0.5000 0.0000 0.2500", "O": "0.0614 0.5161 0.5000; 0.9386 0.4839 0.0000; 0.2891 0.2872 0.7832; 0.4386 0.0161 0.5000; 0.2891 0.2872 0.2168; 0.5614 0.9839 0.0000; 0.2109 0.7872 0.7832; 0.2109 0.7872 0.2168; 0.7891 0.2128 0.7168; 0.7109 0.7128 0.7168; 0.7891 0.2128 0.2832; 0.7109 0.7128 0.2832"}}, "run_times": ["a search with the learned potential PET-MAD, 2 runs (20 atoms): 61 to 106 s each on 16 vCPUs (AMD EPYC).", "PBEsol relaxation in VASP, 5 runs (20 atoms): 97 to 195 s each on 16 vCPUs (AMD EPYC, Intel Xeon).", "PBEsol forces on displaced atoms in VASP, 4 runs (20 atoms): 366 to 791 s each on 16 vCPUs (AMD EPYC, Intel Xeon).", "r²SCAN+rVV10 relaxation in VASP, 2 runs (20 atoms): 967 to 968 s each on 16 vCPUs (AMD EPYC).", "PBEsol permittivity and Born charges by perturbation theory in VASP, 3 runs (20 atoms): 500 to 654 s each on 16 vCPUs (AMD EPYC, Intel Xeon).", "r²SCAN+rVV10 forces on displaced atoms in VASP, 4 runs (20 atoms): 690 to 811 s each on 16 vCPUs (AMD EPYC).", "r²SCAN+rVV10 relaxation under constant forces in VASP, 4 runs (20 atoms): 1,147 to 1,453 s each on 16 vCPUs (AMD EPYC, Intel Xeon).", "r²SCAN+rVV10 levels on a fine mesh in VASP (20 atoms): 339 s on 16 vCPUs (AMD EPYC).", "PBEsol relaxation under constant forces in VASP (20 atoms): 159 s on 16 vCPUs (AMD EPYC).", "PBEsol levels on a fine mesh in VASP, 3 runs (20 atoms): 229 to 238 s each on 16 vCPUs (AMD EPYC).", "LDA relaxation in VASP, 2 runs (20 atoms): 188 to 301 s each on 16 vCPUs (AMD EPYC).", "LDA forces on displaced atoms in VASP, 4 runs (20 atoms): 120 to 584 s each on 16 vCPUs (AMD EPYC).", "LDA permittivity and Born charges by perturbation theory in VASP (20 atoms): 621 s on 16 vCPUs (AMD EPYC).", "LDA relaxation under constant forces in VASP (20 atoms): 152 s on 16 vCPUs (AMD EPYC).", "LDA levels on a fine mesh in VASP (20 atoms): 158 s on 16 vCPUs (Intel Xeon).", "HSE06 single point in VASP, 2 runs (20 atoms): 538 to 683 s each on 32 vCPUs (AMD EPYC).", "dielectric-dependent hybrid single point in VASP (20 atoms): 474 s on 32 vCPUs (Intel Xeon)."]}